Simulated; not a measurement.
{"formula": "ZnO", "space_group": "P6_3mc", "property": "sound speeds, the Debye temperature, and rough estimates of the thermal conductivity", "method": {"name": "Christoffel's equation for sound, starting from the crystal as relaxed in LAK", "program": "VASP 6.6.1", "run_in": "LAK", "by_quantity": ["Debye temperature, longitudinal speed of sound, transverse speed of sound: LAK, from the elastic constants"], "in_general": "The elastic constants, from strained cells in the ground state's own method, give the speeds and the Debye temperature. Cahill's model gives the conductivity of a glass, and Slack's formula a rough one for the crystal, with no scattering calculated and the anharmonicity guessed from Poisson's ratio. In our test on 51 measured crystals, with r²SCAN's elastic constants, Slack's was typically off by a factor of 2.6, either way. The ground state's own program gives the stresses. Our own scripts fit the elastic constants to them, and apply the published formulas."}, "values": {"longitudinal_sound_speed_of_a_polycrystal_in_km/s": 6.13, "shear_sound_speed_of_a_polycrystal_in_km/s": 2.84, "Debye_mean_of_the_sound_speeds_in_km/s": 3.19, "highest_sound_speed_in_any_direction_in_km/s": 6.6, "lowest_sound_speed_in_any_direction_in_km/s": 2.71, "acoustic_impedance_of_a_polycrystal_in_MRayl": 33.8, "Debye_temperature_from_the_elastic_constants_in_K": 412, "least_lattice_thermal_conductivity_at_300_K_by_Cahill's_model_in_W/(m_K)": 1.05, "lattice_thermal_conductivity_at_300_K_by_Slack's_formula_in_W/(m_K)": 5.1}, "structure": {"cell": {"a": 3.273, "c": 5.279}, "sites": [["Zn", "2b", "1/3", "2/3", 0], ["O", "2b", "1/3", "2/3", 0.3795]], "relaxed_in": "LAK", "starting_structure": "a measured one from the Crystallography Open Database"}, "notes_on_the_results": {"notes": ["Sound, from the elastic constants by VASP's LAK: in a polycrystal 6.13 km/s lengthwise and 2.84 in shear, from a bulk modulus of 148 GPa, a shear modulus of 44.5 GPa and a density of 5.52 g/cm³. Its acoustic impedance is 33.8 MRayl.", "The three waves' speeds in km/s are 6.08, 2.76 and 2.71 along a; 6.60, 2.71 and 2.71 along c. Over all directions they range from 2.71 to 6.60.", "Debye temperature: 412 K, from a mean speed of 3.19 km/s, which is over the single crystal's directions and weights the slowest waves most.", "Cahill's model gives 1.05 W/(m K) at 300 K for the conductivity that its lattice would have as a glass, which is roughly the least that it could have.", "Slack's formula gives 5.1 W/(m K) at 300 K, for 4 atoms in the primitive cell and a Grüneisen parameter of 2.25, which is only guessed from Poisson's ratio, 0.36. No scattering of phonons was calculated."]}, "run_times": {"this_calculation": ["The learned potential PET-OMat, finite-difference Hessian to precondition DFT's relaxation, 4 runs (4 atoms): 6 to 9 s each on 4 vCPUs (AMD EPYC), summing to 30 s.", "VASP, LAK relaxation in a fixed cell for the elastic constants, 2 runs (4 atoms, 486 k-points, 3 steps): 76 to 81 s each on 4 vCPUs (AMD EPYC).", "VASP, LAK relaxation in a fixed cell for the elastic constants, 2 runs (4 atoms, 486 k-points, 5 steps): 99 s to 2.2 min each on 16 vCPUs (AMD EPYC).", "Together these used 74 vCPU-minutes."]}}